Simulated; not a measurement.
{"formula": "CaV0.5Cr1.5O4", "space_group": "P2_1/c", "property": "random alloy", "of": {"alloy": "Ca(V1-xCrx)2O4", "x": 0.75}, "method": {"name": "r²SCAN+U (U = 1 eV on Cr and 1 eV on V) on a special quasirandom cell of 56 atoms, at 0 K and without the entropy of mixing; the gap is HSE06's without spin–orbit coupling, from that cell's highest filled level to its lowest empty one", "program": "The DFT code, and icet 4.0 for the arrangement", "known_error": "In our tests on 44 magnetic insulators of 3d metals, HSE06 missed the measured gap, mostly an edge of absorption, by 0.7 eV on average, and was usually too wide."}, "notes": ["The gap is that of one small arrangement, whose outermost levels may lie on a few atoms, so it can differ in a larger cell.", "r²SCAN+U can choose the wrong magnetic order for an end member, or give one to a crystal that really has none.", "The cell holds only 4 V atoms, so it is a rough stand-in for a random alloy.", "The distances are means over each shared site's 6 nearest atoms.", "V is spread evenly over 2 kinds of site, though real atoms may prefer one.", "The formation energy is relative to fcc Ca, Cr's fitted energy, V's fitted energy and O₂'s fitted energy."], "values": {"band_gap_eV": 2.92, "mixing_energy_meV_per_atom": 1.4, "interaction_parameter_eV_per_shared_site": 0.026, "formation_energy_eV_per_atom": -2.733, "net_spin_moment_μB_per_atom": null, "mean_sizes_of_spin_moments_in_atomic_spheres_μB": {"Cr": 2.42, "V": 1.49}, "density_g_per_cm3": 4.76, "volume_Å3_per_atom": 10.34, "volume_above_vegards_law_percent": 0.0, "mean_nearest_neighbour_distances_Å": {"V–O": 2.03, "Cr–O": 2.01}}, "structure": {"cell": {"a": 2.981, "b": 10.646, "c": 9.12, "beta": 89.93}, "sites": [["Ca", "4e", 0.2481, 0.1576, 0.2418], [{"V": 0.25, "Cr": 0.75}, "4e", 0.2496, 0.1128, 0.5619], [{"V": 0.25, "Cr": 0.75}, "4e", 0.25, 0.6021, 0.5828], ["O", "4e", 0.2437, 0.2159, 0.9745], ["O", "4e", 0.2497, 0.5729, 0.0818], ["O", "4e", 0.2523, 0.5249, 0.3833], ["O", "4e", 0.2516, 0.6618, 0.7952]], "relaxed_in": "r²SCAN+U", "starting_structure": "one between the relaxed CaV2O4 and CaCr2O4, both begun in the structure of CaV2O4, which is a measured one from the Crystallography Open Database"}, "ground_state": {"method": "r²SCAN+U", "program": "dft", "energy_above_hull_meV_per_atom": 1}, "notes_on_the_results": {"notes": ["The cell's spins were started in the antiferromagnetic order that was found for CaCr2O4, with its ions' orbitals filled as in the end members. No other start was tried, so a lower state may exist, and a real alloy's spins may be disordered. The mixing energy is taken from each end member's own lowest state, which for CaV2O4 is antiferromagnetic.", "The cell's net moment of 0.07 μB per atom doesn't count as a value, since it depends on how this one arrangement shares the atoms between the two directions of spin.", "The structure is the supercell's average, in CaV2O4's symmetry, and the atoms lie up to 0.05 Å from its sites. A learned potential took the relaxation's first steps, and DFT finished it."]}, "run_times": {"this_property": ["The learned potential PET-OMat, first guess at the structure, which DFT may not use, 2 runs: 9 s (28 atoms) and 12 s (56 atoms) on 4 vCPUs.", "r²SCAN+U single point, 123 runs (spin-polarised): from 12 s (28 atoms, 32 k-points) to 2.2 min (28 atoms, 56 k-points, light settings) on 16 vCPUs (AMD EPYC), summing to 84 min.", "r²SCAN+U single point, 7 runs (28 atoms): from 11 s (56 k-points, light settings) to 5.2 min (128 k-points, spin-polarised) on 4 vCPUs, summing to 11 min.", "r²SCAN+U single point, 4 runs (spin-polarised): from 4 s (28 atoms, 40 k-points) to 5 s (56 atoms, 72 k-points) on one H100 GPU, summing to 19 s.", "r²SCAN+U search for the lowest filling of the orbitals, 4 runs (spin-polarised, light settings): from 99 s (56 atoms, 4 k-points) to 5.2 min (28 atoms, 10 k-points) on 4 vCPUs, summing to 14 min.", "r²SCAN+U relaxation, 15 runs (spin-polarised): from 25 s (28 atoms, 144 k-points, 2 steps) to 2.9 min (56 atoms, 45 k-points, 9 steps) on 16 vCPUs, summing to 23 min.", "r²SCAN+U relaxation, 2 runs (spin-polarised): 2.5 min (56 atoms, 16 k-points, 10 steps) and 3.4 min (28 atoms, 40 k-points, 9 steps) on 4 vCPUs.", "r²SCAN+U single point, 2 runs (28 atoms, 56 k-points, spin-polarised, light settings): 64 to 85 s each on 16 vCPUs (AMD EPYC).", "r²SCAN+U single point with band energies, 3 runs (56 atoms, 72 k-points, spin-polarised): from 70 s (bands at 19 k-points) to 2.2 min (bands at 69 k-points) on 16 vCPUs (AMD EPYC), summing to 5.0 min.", "r²SCAN+U single point, 91 runs: from 7 s (56 atoms, 24 k-points, spin-polarised, light settings) to 1.8 min (112 atoms, 32 k-points, spin-polarised) on 16 vCPUs, summing to 51 min.", "r²SCAN+U relaxation, 6 runs (spin-polarised): from 31 s (56 atoms, 24 k-points, 5 steps) to 4.2 min (56 atoms, 18 k-points, 7 steps) on 16 vCPUs, summing to 10 min.", "r²SCAN+U single point with band energies, 5 runs (56 atoms, spin-polarised): from 20 s (72 k-points, bands at 9 k-points) to 11 min (64 k-points, bands at 53 k-points) on 16 vCPUs, summing to 22 min.", "The learned potential PET-OMat, relaxations of the shaken end members, with the choice of their supercell (56 atoms): 45 s on 4 vCPUs (AMD EPYC).", "icet and the learned potential PET-OMat, search for a special quasirandom structure, and its relaxation to start DFT from (56 atoms): 55 s on 4 vCPUs (AMD EPYC).", "r²SCAN+U relaxation, unconverged (56 atoms, 18 k-points, spin-polarised, 6 steps): 4.8 min on 16 vCPUs (Intel Xeon).", "HSE06 single point with band energies (56 atoms, 12 k-points, bands at 2 k-points, spin-polarised): 5.9 min on 32 vCPUs (Intel Xeon).", "Together these used 59 vCPU-hours and 19 s of an H100.", "Its runs, timed or not, include those on its pure end members."]}}